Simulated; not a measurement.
{"formula": "ScFe2", "space_group": "P6_3/mmc", "property": "relaxed structure and ground state", "method": {"name": "r²SCANh", "program": "dft", "in_general": "The crystal is relaxed with density functional theory in a plane-wave PAW code, using r²SCANh, a hybrid of r²SCAN with a tenth of exact exchange, with spin. DFT starts from a learned potential's guess (PET-MAD or PET-OMat) where that lies near the starting structure, and from the starting structure too where the guess goes far. A few collinear magnetic orders are tried wherever a moment survives, and the relaxation keeps the starting symmetry unless such an order lowers it. All this is at 0 K, for perfectly ordered crystals, without zero-point energy, spin–orbit coupling, a Hubbard U or long-range dispersion forces. Here r²SCAN relaxes each crystal first and searches its magnetic orders. r²SCANh then relaxes it again on a coarser k-mesh, and its energy is corrected to the usual mesh by the change that r²SCAN shows between the two. That leaves an error of about 2 meV per atom in an insulator, and up to 20 in a metal. Where both functionals give a crystal no moments and a gap of over 0.15 eV, and r²SCAN shows that the coarser mesh displaces its structure, that is corrected in the same way.", "caveats": ["In a magnetic alloy or element, r²SCANh has several states of the d orbitals, and one of lower symmetry may lie below this one. In our tests in HSE06 one did in four of eight such metals, by 0.04 to 0.21 eV per atom."]}, "notes": ["r²SCANh began from r²SCAN's result, and ran on a coarser k-mesh. Its energy is corrected to the usual mesh by the change that r²SCAN shows between the two, which in a metal leaves it uncertain by 5 to 20 meV per atom."], "structure": {"cell": {"a": 5.074, "c": 8.191}, "sites": [["Sc", "4f", "1/3", "2/3", 0.0621], ["Fe", "2a", 0, 0, 0], ["Fe", "6h", 0.835, 0.67, 0.25]], "relaxed_in": "r²SCANh", "starting_structure": "a calculated one from the Materials Project", "before_relaxation": {"space_group": "P6_3/mmc", "cell": {"a": 4.988, "c": 8.138}, "sites": [["Sc", "4f", "1/3", "2/3", 0.0633], ["Fe", "2a", 0, 0, 0], ["Fe", "6h", 0.8331, 0.6662, 0.25]]}}, "values": {"volume_Å3_per_atom": 15.22, "density_g_per_cm3": 5.7, "formation_energy_eV_per_atom": -0.089, "band_gap_eV": 0.0, "magnetic_order": "ferrimagnetic", "net_spin_moment_μB_per_formula_unit": 3.84, "largest_atomic_spin_moment_μB": 2.86}, "notes_on_the_results": {"notes": ["Relaxed ScFe₂: space group P6_3/mmc, 12 atoms in the primitive cell, 15.22 Å³ per atom, 5.70 g/cm³", "Neighbours: Sc has 12 Fe (3 at 2.95 and 9 at 2.97 Å) and 4 Sc (1 at 3.08 and 3 at 3.10 Å). Fe1 has 6 Fe at 2.51 Å and 6 Sc at 2.97 Å [icosahedron]. Fe2 has 6 Fe (4 at 2.51 and 2 at 2.56 Å) and 6 Sc (2 at 2.95 and 4 at 2.97 Å) [icosahedron].", "Formation energy: −0.089 eV per atom, from hcp Sc (space group P6_3/mmc, ferromagnetic in the lowest state that our search found in r²SCANh, unlike the real metal; the moments lower it by about 75 meV per atom) and ferromagnetic bcc Fe (space group Im-3m).", "Magnetism: ferrimagnetic, with a net moment of 3.84 μB per formula unit (μ₀M = 0.980 T). The moments within atomic spheres, whose radii are about 0.4 of each atom's shortest bond and so grow with it, are Sc −0.83, Fe1 2.80, Fe2 2.86 μB. This order is the lowest that a search in r²SCAN found from 12 collinear starts. In r²SCAN itself, the best order whose large Fe spins aren't parallel lies 102 meV per Fe above the state whose large Fe spins are parallel.", "A second start, with a U on the open shells, didn't converge in at least one of the states that were compared. So a lower state may have been missed, which can lie 0.2 eV per atom below this one. In a magnetic alloy or element, r²SCANh has several states of the d orbitals, and one of lower symmetry may lie below this one. In our tests in HSE06 one did in four of eight such metals, by 0.04 to 0.21 eV per atom.", "r²SCAN had relaxed the crystal to 14.61 Å³ per atom.", "Band gap (r²SCANh): none, so it is a metal."]}, "run_times": {"this_calculation": ["r²SCAN single point, 3 runs (12 atoms, spin-polarised): from 24 s (75 k-points) to 80 s (245 k-points, light settings) on 4 vCPUs (AMD EPYC), summing to 2.2 min.", "r²SCAN relaxation, 3 runs (spin-polarised): from 18 s (12 atoms, 320 k-points, 6 steps) to 40 s (24 atoms, 128 k-points, 7 steps) on 16 vCPUs (AMD EPYC), summing to 91 s.", "r²SCAN single point, 5 runs (12 atoms): from 11 s (108 k-points, spin-polarised) to 45 s (245 k-points, spin-polarised, light settings) on 4 vCPUs (AMD EPYC), summing to 2.2 min.", "r²SCAN single point, 12 runs (spin-polarised): from 11 s (12 atoms, 600 k-points) to 64 s (24 atoms, 250 k-points) on 16 vCPUs, summing to 6.2 min.", "r²SCANh single point, 2 runs (12 atoms, 108 k-points, spin-polarised): 3.5 to 4.7 min each on 16 vCPUs (Intel Xeon).", "r²SCANh single point (24 atoms, 54 k-points, spin-polarised): 19 min on 32 vCPUs (AMD EPYC).", "r²SCANh single point, with its SCF unconverged, 2 runs (24 atoms, 54 k-points, spin-polarised): 3.9 to 9.6 min each on 32 vCPUs.", "r²SCANh relaxation (12 atoms, 108 k-points, spin-polarised, 7 steps): 15 min on 16 vCPUs (AMD EPYC).", "r²SCANh relaxation (24 atoms, 54 k-points, spin-polarised, 6 steps): 47 min on 32 vCPUs (Intel Xeon).", "Together these used 51 vCPU-hours."]}}